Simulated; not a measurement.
{"formula": "Na2PaMoO6", "space_group": "C2/m", "property": "magnetic ground state among collinear orders", "method": {"name": "r²SCAN", "program": "dft", "known_error": "On insulators without a U in our tests, it told rightly whether a magnet has a net moment or is an antiferromagnet in 124 of 135, missed measured ordered moments by 0.4 μB on average, and gave an order to 9 of 22 that really have none. Its competing phases and elements may have used any of our builds. Put on one zero, their energies agreed within 0.13 meV per atom in nine of ten, but about one magnetic run in fifty ended in another state."}, "notes": ["The moments are spins alone, and a site's is that within a sphere whose radius is about 0.4 of its atom's shortest bond. That holds only a third to three quarters of a 4d or 5d ion's spin.", "The values with spin–orbit coupling rest on a further run, with no atom moved and the spins started along c. All the others leave it out.", "Few compounds of Pa have been made, so a missing competing phase is likelier than usual."], "caution": "Some of these results are doubtful; see the notes after them.", "values": {"magnetic_order": "antiferromagnetic", "kind_of_order_is_decided_in_this_method": true, "net_moment_μB_per_formula_unit": 0.0, "site_moments_μB": {"Mo": [0.46, -0.46]}, "with_spin_orbit": {"sizes_of_spin_moments_μB": {"Mo": 0.46}}, "without_it_on_the_same_k_points": {"sizes_of_spin_moments_μB": {"Mo": 0.46}}, "list_of_orders": [{"order": "the ground state's order (spins opposed in all of the Mo–Mo pairs at 5.64 Å, half at 5.68 Å and all at 5.79 Å)", "energy_meV_per_magnetic_atom": -6.1}, {"order": "spins opposed in all of the Mo–Mo pairs at 5.64 Å, half at 5.68 Å and none at 5.79 Å", "energy_meV_per_magnetic_atom": -1.6}, {"order": "parallel spins", "energy_meV_per_magnetic_atom": 0}, {"order": "spins opposed in none of the Mo–Mo pairs at 5.64 Å, half at 5.68 Å and all at 5.79 Å", "energy_meV_per_magnetic_atom": 4.4}]}, "structure": {"cell": {"a": 9.78, "b": 5.793, "c": 5.642, "beta": 125.21}, "sites": [["Na", "4i", 0.2521, 0, 0.7767], ["Pa", "2a", 0, 0, 0], ["Mo", "2d", 0, 0.5, 0.5], ["O", "4i", 0.2742, 0, 0.3772], ["O", "8j", 0.055, 0.257, 0.7965]], "relaxed_in": "r²SCAN", "starting_structure": "a calculated one from the Alexandria database"}, "ground_state": {"method": "r²SCAN", "program": "dft", "energy_above_hull_meV_per_atom": 116}, "notes_on_the_results": {"notes": ["By their coarse meshes of k-points, the list's energies can be several meV off.", "Spins are opposed in all of the Mo–Mo pairs at 5.64 Å and in half at 5.68 Å. The spins form alternating (1 1 −1) layers, 4.0 Å apart.", "This is the lowest state found from seven collinear starts. The list's distances and energies, per Mo, are from rougher runs with fewer k-points, on the structure relaxed from parallel spins. With the two compared states relaxed and with the full k-points, this state lies 7.6 meV per Mo below parallel spins. The list leaves out further states, from +8.3 up. In the list, the state at 0 is a metal.", "Without a U, the gap in r²SCAN of a compound with moments on an open d shell can be several times too narrow."]}}